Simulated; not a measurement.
{"material": "amorphous Zr₈₀Co₂₀", "nominal_atomic_percent": {"Co": 20.0, "Zr": 80.0}, "how_its_cells_were_made": "The learned potential PET-OMat-S 1.0 cooled 6 melts of about 100 atoms (starting temperature 1800 to 2100 K) at 14 to 44 K/ps, with its pressure corrected to DFT's, to 45% of their starting temperature, and then to 300 K in a few ps. VASP, in r²SCAN at one k-point, with collinear spin from a ferromagnetic start, then relaxed each glass's atoms and volume at 0 K. So fast a quench leaves more disorder than a real glass has, and the composition may really crystallise or unmix.", "cell": "Number 4 of 6. One cell's values scatter about the glass's.", "atoms_in_the_cell": {"Co": 20, "Zr": 80}, "structure": {"method": "A learned potential's quench, relaxed in r²SCAN by VASP.", "cubic_cell_side_angstrom": 12.7, "positions_angstrom": {"Co": [[1.63, 5.98, 1.59], [10.84, 6.94, 4.68], [4.21, 7.17, 7.04], [12.6, 8.37, 7.97], [8.07, 4.86, 6.93], [3.27, 1.07, 9.74], [7.71, 11.82, 5.15], [3.85, 4.49, 12.13], [7.86, 2.7, 3.16], [8.19, 0.9, 10.44], [8.27, 8.5, 9.04], [2.98, 7.95, 2.97], [5.73, 4.49, 8.13], [0.16, 12.42, 5.52], [1.26, 3.56, 5.1], [4.12, 10.01, 4.07], [10.8, 12.0, 1.26], [9.36, 8.33, 0.42], [12.38, 0.02, 8.12], [6.16, 10.36, 12.03]], "Zr": [[11.85, 2.06, 6.22], [12.6, 1.48, 1.0], [3.09, 8.96, 8.83], [1.47, 11.85, 9.96], [10.22, 8.49, 10.65], [7.33, 5.07, 2.54], [3.02, 1.3, 12.15], [4.7, 6.08, 9.62], [2.41, 3.54, 1.5], [1.22, 11.64, 0.52], [8.41, 11.06, 10.18], [6.1, 1.01, 4.44], [10.18, 12.05, 5.72], [3.39, 12.3, 5.37], [2.59, 5.56, 4.12], [9.67, 4.62, 4.7], [5.32, 2.87, 1.68], [5.87, 9.56, 9.19], [10.03, 7.22, 7.46], [8.44, 10.68, 0.57], [3.72, 0.04, 2.36], [11.97, 11.59, 3.25], [10.11, 0.81, 8.76], [6.69, 7.04, 7.28], [10.1, 6.79, 2.4], [4.25, 8.03, 11.68], [12.6, 5.85, 6.0], [0.3, 3.76, 8.21], [2.0, 6.17, 11.39], [1.26, 1.22, 3.81], [1.91, 8.67, 0.59], [8.6, 2.0, 5.69], [1.18, 10.74, 7.06], [11.7, 9.2, 5.49], [3.35, 4.64, 6.94], [8.09, 5.65, 9.64], [12.57, 4.39, 3.01], [7.65, 2.67, 8.67], [3.78, 10.94, 11.48], [0.08, 3.97, 12.3], [4.95, 2.07, 7.51], [1.65, 6.59, 8.3], [6.38, 5.3, 12.33], [9.92, 3.54, 1.51], [6.22, 4.4, 5.44], [6.57, 10.65, 3.42], [5.28, 9.85, 6.28], [7.13, 8.0, 1.74], [9.35, 5.94, 12.35], [0.08, 1.59, 10.39], [11.05, 10.37, 8.37], [10.12, 4.1, 7.76], [8.42, 9.65, 6.65], [5.34, 3.06, 10.69], [11.35, 11.47, 11.14], [2.45, 8.29, 5.7], [5.83, 0.19, 10.19], [11.51, 9.52, 0.93], [1.83, 10.46, 3.51], [10.98, 1.73, 3.56], [8.58, 0.33, 2.66], [9.87, 0.86, 12.41], [4.53, 9.76, 1.54], [8.15, 7.27, 4.7], [9.45, 9.81, 3.37], [7.22, 8.13, 11.38], [7.24, 12.36, 7.52], [3.74, 2.68, 4.53], [4.19, 6.21, 1.5], [0.52, 8.93, 10.55], [4.01, 11.82, 8.18], [2.56, 3.53, 9.86], [7.64, 2.53, 12.57], [1.9, 1.39, 7.44], [10.05, 3.4, 10.78], [0.36, 7.67, 3.19], [6.04, 12.65, 0.53], [5.18, 7.49, 4.34], [11.79, 5.95, 9.82], [12.17, 6.75, 0.1]]}}, "density": {"method": "The volume that VASP's r²SCAN gave after the learned potential's quench.", "known_error": "Against 31 measured amorphous metals it was 3% high on average, and its root-mean-square error in a change was 9%.", "g_per_cm3": 6.87}}